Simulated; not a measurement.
{"formula": "Tl3Ho2TmSe6", "space_group": "C2/m", "property": "refractive index and optical absorption", "method": {"name": "r²SCAN+rVV10 by independent particles, moved to HSE06's gap, without excitons, local fields, phonons or spin–orbit coupling", "program": "our DFT code", "known_error": "We have no test with 4f electrons held in the core, and in our tests on 54 other crystals with direct gaps over 1.2 eV, it missed the refractive index measured below the gap by 3% on average."}, "notes": ["If p, d or f levels of Tl form a band edge, spin–orbit coupling mixes them, which can brighten a weak or forbidden transition, though not one that parity forbids. The 4f electrons of Ho and Tm are held in the core, so every transition from or to them is missing, and the real crystal can absorb light below these onsets.", "The onsets share the error of HSE06's gap. In our tests on six semiconductors with 4f electrons in the core, HSE06's gap was narrower than the measured one, mostly an edge of absorption, by 0.35 eV on average and by up to 0.6.", "Coordinates of k are in the reciprocal axes of the conventional cell.", "The remaining notes are on the crystal's structure and ground state.", "Ho and Tm are calculated as trivalent, with their 4f electrons held in the core, so those moments and levels are left out. Their PAW files are pslibrary's, regenerated with an added f projector that was set by agreement with VASP.", "Tm's empty 4f level may really lie below the conduction band, and narrow the gap.", "The gap in r²SCAN+rVV10 is typically 20 to 30% too narrow, by our tests.", "With spin–orbit coupling a gap in r²SCAN+rVV10 is usually too narrow, so it needn't be nearer the real one than the gap without.", "The ground state's values with spin–orbit coupling are our DFT code's without it, plus the changes that VASP finds in r²SCAN, since our DFT code can't add it with our PAW files that hold 4f electrons in the core."], "caution": "Some of these results are doubtful; see the notes after them.", "values": {"refractive_index_at_long_wavelengths": 2.74, "electronic_permittivity": 7.49, "refractive_index_at_589_nm": 2.98, "refractive_index_at_589_nm_by_polarisation": {"along a": 2.94, "along b": 2.94, "perpendicular to the ab plane": 3.08}, "birefringence_at_long_wavelengths": 0.108, "birefringence_at_589_nm": 0.14, "abbe_number": null, "onset_of_direct_absorption_at_1_per_μm_eV": 2.95, "onset_above_band_gap_eV": 1.31, "onset_of_direct_absorption_at_10_per_μm_eV": 3.41, "direct_absorption_at_589_nm_per_μm": 0, "efficiency_of_an_ideal_solar_cell_0.5_μm_thick_by_direct_absorption_percent": 3.1}, "structure": {"cell": {"a": 7.096, "b": 12.292, "c": 8.054, "beta": 107.08}, "sites": [["Tl", "2a", 0, 0, 0], ["Tl", "4g", 0, 0.3328, 0], ["Ho", "4h", 0, 0.1666, 0.5], ["Tm", "2d", 0, 0.5, 0.5], ["Se", "4i", 0.2371, 0, 0.7044], ["Se", "8j", 0.2336, 0.3344, 0.7038]], "relaxed_in": "r²SCAN+rVV10", "starting_structure": "a calculated one from the Alexandria database"}, "ground_state": {"method": "r²SCAN+rVV10", "program": "our DFT code", "energy_above_hull_meV_per_atom": 0, "magnetic_order_without_4f_moments": "none"}, "notes_on_the_results": {"notes": ["Every transition is moved up by 0.28 eV, which makes the least direct gap 2.16 eV, as in HSE06. The band gap in HSE06 is 1.64 eV, and without phonons nothing is absorbed between the two.", "The transition across r²SCAN+rVV10's least direct gap, at the zone-boundary point k = (0, 0, 0.5), is weak: its Kane energy 2|p|²/m is 0.01 eV, as a mean over polarisations. That is summed over the 2 transitions within about 0.03 eV of the lowest. The first transition at that point whose mean Kane energy is 1 eV or more lies 0.48 eV higher.", "Direct absorption that is under 1 per μm, but can still matter in a thick piece, begins at the least direct gap of 2.16 eV.", "The polarisations' onsets lie close together: their spread, from where one reaches 1 per μm to where all do, is 0.06 eV.", "Up to 9 eV, the mean ε₂, smoothed by 0.1 eV, has peaks of 15 at 4.0 eV and 16 at 4.5 eV.", "The mean index rises by 0.2290 from 656 to 486 nm, for an Abbe number of 8.7, which doesn't count, since the crystal absorbs at or near those wavelengths.", "Sunlight (AM1.5G) offers 24.4 mA/cm² above the band gap of 1.64 eV, of which a film 500 nm thick on a mirror, with no reflection at its front, absorbs 2.6 by direct transitions. With only the radiative loss of a perfect absorber with that gap, a film's efficiency would be 3.1%. With so indirect a gap a real film also absorbs with a phonon's help, as silicon does, and could be far more efficient.", "Spin–orbit coupling, which is left out, narrows the least direct gap by an estimated 0.24 eV, and may move the onsets by as much. The absorption at 589 nm could then be much stronger.", "The remaining notes are on the crystal's structure and ground state.", "The ground state's band edges weren't searched for again with spin–orbit coupling, so its gap with that may be too wide."]}, "run_times": {"this_property": ["Our DFT code, HSE06 single point with band energies (12 atoms, 48 k-points, bands at 5 k-points): 6.9 min on 16 vCPUs (Intel Xeon).", "Our DFT code, r²SCAN+rVV10 single point with independent-particle optics (12 atoms, 48 k-points, 159 bands, k·p interpolation between the k-points): 4.1 min on 4 vCPUs (Intel Xeon).", "Our DFT code, r²SCAN+rVV10 single point with independent-particle optics (12 atoms, 48 k-points, 1 k-point for the optics, 38 empty bands): 53 s on 4 vCPUs (Intel Xeon).", "Together these used 2.2 vCPU-hours."]}}